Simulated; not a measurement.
{"formula": "ZnMnTi2O6", "space_group": "R3", "property": "altermagnetism and spin splitting", "method": {"name": "r²SCAN+U (U = 1.7 eV on Mn and 1.4 eV on Ti)", "program": "dft", "known_error": "Its classing of a given order agreed with a second analysis for all 137 antiferromagnets in our tests, so it is as sure as the calculated order and structure."}, "notes": ["These values belong to the calculated collinear order, which may well not be the real one, and another order would have others.", "The remaining notes are on the crystal's structure and ground state.", "In our tests on oxides of divalent Mn or Ni, the gap in r²SCAN with a U was mostly too narrow, by up to 1.8 eV.", "r²SCAN+U can choose the wrong magnetic order, or give one to a crystal that really has none."], "values": {"is_altermagnet": false, "largest_spin_moment_within_a_sphere_μB": 4.15}, "structure": {"cell": {"a": 5.115, "c": 14.069}, "sites": [["Zn", "3a", 0, 0, 0], ["Mn", "3a", 0, 0, 0.2786], ["Ti", "3a", 0, 0, 0.4914], ["Ti", "3a", 0, 0, 0.7855], ["O", "9b", 0.0153, 0.6481, 0.0602], ["O", "9b", 0.0479, 0.3501, 0.5499]], "relaxed_in": "r²SCAN+U (U = 1.7 eV on Mn and 1.4 eV on Ti)", "starting_structure": "a calculated one from the Materials Project"}, "ground_state": {"method": "r²SCAN+U", "program": "dft", "energy_above_hull_meV_per_atom": 9, "magnetic_order": "antiferromagnetic"}, "notes_on_the_results": {"notes": ["In the calculated order, spins are opposed in 2/3 of the Mn–Mn pairs at 5.12 Å and in 2/3 at 5.54 Å. The real crystal's pattern can be another.", "It isn't an altermagnet, since a translation takes one spin's atoms to the other's, which makes the two spins' bands the same at every k-point. None of the orders that were searched is one."]}}